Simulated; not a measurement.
{"formula": "K3PbIn3Br8", "space_group": "R-3m", "property": "relaxed structure and formation energy", "method": {"name": "r²SCAN+rVV10", "program": "dft"}, "notes": ["A learned potential took the relaxation's first steps, and DFT finished it. No distortion of lower symmetry was looked for, except any that an order of spins or orbitals brings, so the crystal may be unstable against one.", "The values with spin–orbit coupling rest on a further run, with no atom moved. All the others leave it out. In our tests on four compounds of Pb, formation energies lay 0.12 eV per atom below measured enthalpies on average without the coupling, and 0.03 below with it.", "The hull is built from a list of measured and predicted phases of these elements, in the same method. Most of those were relaxed by a learned potential and then loosely by DFT, which in a few left the potential's cell as it was.", "Without spin–orbit coupling, which lowers free atoms of Tl, Pb, Bi and Po, the cohesive energy is too high.", "A label such as Br1 counts that element's sites, in the structure's order.", "The formation energy is relative to bcc K, fcc Pb, fcc In and solid Br₂.", "Our list of phases has no other structure of this formula, so none was compared.", "Without spin–orbit coupling, the gap in r²SCAN+rVV10 of a halide of Tl or Pb is typically about 10% too narrow.", "With spin–orbit coupling a gap in r²SCAN+rVV10 is usually too narrow, so it needn't be nearer the real one than the gap without."], "values": {"formation_energy_eV_per_atom": -1.252, "energy_above_hull_meV_per_atom": 53, "cohesive_energy_eV_per_atom": 2.96, "band_gap_eV": 2.83, "gap_is_direct": false, "least_direct_gap_eV": 2.93, "density_g_per_cm3": 3.87, "volume_Å3_per_atom": 37.44, "magnetic_order": "none", "formation_energy_with_spin_orbit_eV_per_atom": -1.228, "band_gap_with_spin_orbit_eV": 2.58, "least_direct_gap_with_spin_orbit_eV": 2.67, "dimensions_of_bonding": 3, "is_polar": false, "nearest_neighbours_Å": {"Pb–Br": 3.05, "K–Br": 3.25, "In–Br": 3.3}, "neighbours": {"K": "6 Br (2 at 3.25 and 4 at 3.26 Å) [KBr₆ octahedron, angles 81 to 99°]", "Pb": "6 Br at 3.05 Å [PbBr₆ octahedron]", "In": "6 Br at 3.30 Å [InBr₆ octahedron, angles 83 to 97°]", "Br1": "3 K at 3.25 Å and 3 In at 3.30 Å", "Br2": "1 Pb at 3.05 Å, 2 K at 3.26 Å and 2 In at 3.30 Å"}, "lowest_mixture_of_other_formulas": [{"formula": "InBr", "space_group": "Cmcm", "share_of_atoms": 0.4, "formation_energy_eV_per_atom": -0.741, "structure_is_from": "the Materials Project"}, {"formula": "KBr", "space_group": "Fm-3m", "share_of_atoms": 0.333, "formation_energy_eV_per_atom": -1.979, "structure_is_from": "the Materials Project"}, {"formula": "KPb2Br5", "space_group": "P2_1/c", "share_of_atoms": 0.267, "formation_energy_eV_per_atom": -1.308, "structure_is_from": "the Materials Project"}], "energy_above_that_mixture_meV_per_atom": 53}, "structure": {"cell": {"a": 9.205, "c": 22.956}, "sites": [["K", "9d", 0.5, 0, 0.5], ["Pb", "3a", 0, 0, 0], ["In", "9e", 0.5, 0, 0], ["Br", "6c", 0, 0, 0.2479], ["Br", "18h", 0.1539, 0.8461, 0.0786]], "relaxed_in": "r²SCAN+rVV10", "before_relaxation": {"source": "a calculated one from the Alexandria database", "space_group": "R-3m", "cell": {"a": 9.428, "c": 23.312}, "sites": [["K", "9d", 0.5, 0, 0.5], ["Pb", "3a", 0, 0, 0], ["In", "9e", 0.5, 0, 0], ["Br", "6c", 0, 0, 0.2489], ["Br", "18h", 0.1527, 0.8473, 0.0773]]}}, "notes_on_the_results": {"notes": ["Through its 6 Br, Pb shares edges with 6 In. Through its 6 Br, In shares edges with 2 Pb and 4 In. That count leaves out K.", "No moments survive from a start with parallel spins.", "The band gap is indirect, from the zone-boundary point k = (0.5, 0, 0.5) to the zone-boundary point k = (0, 0, 1.5). The least direct gap lies at the zone-boundary point k = (0, 0, 1.5). Here k is in the reciprocal axes of the conventional cell."], "on_the_method": {"known_error": "On compounds with a large volume per atom in our tests, it missed measured formation enthalpies by 0.06 eV per atom and volumes by 1.7% on average. Its competing phases and elements may have used any of our builds. Put on one zero, their energies agreed within 0.13 meV per atom in nine of ten, but about one magnetic run in fifty ended in another state."}}, "run_times": {"relaxation_and_ground_state": ["The learned potential PET-MAD, first guess at the structure, which DFT may not use (15 atoms): 14 s on 4 vCPUs (AMD EPYC).", "r²SCAN+rVV10 single point, 2 runs (15 atoms, 16 k-points): 9 s (spin-polarised) and 22 s on 4 vCPUs.", "r²SCAN+rVV10 relaxation (15 atoms, 16 k-points, 5 steps): 12 s on 4 vCPUs (AMD EPYC).", "r²SCAN+rVV10 relaxation (15 atoms, 4×4×4 k-mesh, 2 steps): 9 s on 16 vCPUs (Intel Xeon).", "r²SCAN+rVV10 single point with band energies, 2 runs (15 atoms, 16 k-points): 7 s (bands at 30 k-points) and 7 s (bands at 24 k-points) on 16 vCPUs (Intel Xeon).", "r²SCAN+rVV10+SOC single point with band energies, 2 runs (15 atoms, 16 k-points): 11 s (bands at 9 k-points) and 14 s (with a search for the band edges over many further k-points) on 16 vCPUs (Intel Xeon).", "Together these used 17 vCPU-minutes."]}}